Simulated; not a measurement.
{"formula": "K3Cu3Th2S7", "space_group": "Cmcm", "property": "relaxed structure and ground state", "method": {"name": "PBEsol", "program": "dft", "in_general": "The crystal is relaxed with density functional theory in a plane-wave PAW code, using PBEsol, a GGA functional, with spin. DFT starts from a learned potential's guess (PET-MAD or PET-OMat) where that lies near the starting structure, and from the starting structure too where the guess goes far. A few collinear magnetic orders are tried wherever a moment survives, and the relaxation keeps the starting symmetry unless such an order lowers it. All this is at 0 K, for perfectly ordered crystals, without zero-point energy, spin–orbit coupling, a Hubbard U or long-range dispersion forces.", "caveats": ["Its structure was published in Pbcn, which lies within 0.1 Å of Cmcm, the group used here."]}, "notes": ["Thorium has no stable isotope, so this crystal is radioactive."], "structure": {"cell": {"a": 4.002, "b": 14.054, "c": 24.367}, "sites": [["K", "4c", 0, 0.0692, 0.25], ["K", "8f", 0, 0.4536, 0.5624], ["Cu", "4c", 0, 0.3401, 0.25], ["Cu", "8f", 0, 0.2634, 0.0376], ["Th", "8f", 0, 0.1899, 0.6417], ["S", "4c", 0, 0.7487, 0.25], ["S", "8f", 0, 0.1426, 0.5312], ["S", "8f", 0, 0.1816, 0.1199], ["S", "8f", 0, 0.4355, 0.1733]], "relaxed_in": "PBEsol", "starting_structure": "a calculated one from the Materials Project", "before_relaxation": {"space_group": "Cmcm", "cell": {"a": 4.068, "b": 14.262, "c": 24.76}, "sites": [["K", "4c", 0, 0.0692, 0.25], ["K", "8f", 0, 0.4539, 0.5622], ["Cu", "4c", 0, 0.3406, 0.25], ["Cu", "8f", 0, 0.2633, 0.0376], ["Th", "8f", 0, 0.1908, 0.6419], ["S", "4c", 0, 0.7488, 0.25], ["S", "8f", 0, 0.1426, 0.5326], ["S", "8f", 0, 0.1825, 0.12], ["S", "8f", 0, 0.4334, 0.1726]]}}, "values": {"volume_Å3_per_atom": 22.84, "density_g_per_cm3": 4.83, "formation_energy_eV_per_atom": -1.346, "band_gap_eV": 1.28, "least_direct_gap_eV": 1.28, "magnetic_order": "none"}, "measured": ["Measured at an unlisted temperature, in space group Pbcn: a = 4.051 Å, b = 14.023 Å and c = 24.633 Å (Selby et al., Inorganic Chemistry, 2005; COD 4309517). The relaxed volume is 2.1% smaller. The relaxed crystal is more symmetric than the measured one: its cell's shape differs by strains of up to 0.9%, and its atoms are displaced by up to 0.07 Å. The measured crystal has twice as many atoms in its primitive cell."], "notes_on_the_results": {"notes": ["Relaxed K₃Cu₃Th₂S₇: space group Cmcm, 30 atoms in the primitive cell, 22.84 Å³ per atom, 4.83 g/cm³", "Neighbours: K1 has 8 S (2 at 3.22, 4 at 3.32 and 2 at 3.54 Å). K2 has 7 S at 3.10 to 3.41 Å and 1 K at 3.31 Å. Cu1 has 4 S (2 at 2.30 and 2 at 2.38 Å) and 4 Th at 3.34 Å [CuS₄ tetrahedron, angles 108 to 115°]. Cu2 has 4 S (1 at 2.31, 1 at 2.39 and 2 at 2.40 Å), 2 Cu at 2.74 Å and 2 Th at 3.30 Å [CuS₄ tetrahedron, angles 105 to 113°]. Th has 6 S (2 at 2.75, 1 at 2.77 and 3 at 2.78 Å) and 4 Cu (2 at 3.30 and 2 at 3.34 Å) [ThS₆ octahedron, angles 86 to 97°]. S1 has 2 Cu at 2.38 Å (115° apart), 2 Th at 2.78 Å and 2 K at 3.22 Å. S2 has 3 Cu (1 at 2.39 and 2 at 2.40 Å), 1 Th at 2.77 Å and 4 K (2 at 3.32 and 2 at 3.41 Å). S3 has 1 Cu at 2.31 Å, 2 Th at 2.75 Å and 3 K (2 at 3.10 and 1 at 3.54 Å). S4 has 1 Cu at 2.30 Å, 2 Th at 2.78 Å and 3 K (1 at 3.12 and 2 at 3.32 Å). The shortest K–Cu distance is 3.62 Å.", "Formation energy: −1.346 eV per atom, from bcc K (space group Im-3m), fcc Cu (space group Fm-3m), fcc Th (space group Fm-3m) and orthorhombic S₈ (space group Fddd).", "Magnetism: no moments survive from a start with parallel spins.", "Band gap (PBEsol): 1.28 eV, direct, at the zone-boundary point k = (0, 1, 0). Here k is in the reciprocal axes of the conventional cell."]}, "run_times": {"this_calculation": ["The learned potential PET-MAD, first guess at the structure, which DFT may not use (30 atoms): 20 s on 4 vCPUs (AMD EPYC).", "PBEsol single point, 2 runs (30 atoms): 26 s (54 k-points) and 28 s (20 k-points, spin-polarised) on 4 vCPUs (AMD EPYC).", "PBEsol relaxation (30 atoms, 20 k-points, 6 steps): 16 s on 16 vCPUs (AMD EPYC).", "PBEsol single point with band energies (30 atoms, 20 k-points, bands at 44 k-points): 19 s on 16 vCPUs (AMD EPYC).", "PBEsol single point with band energies, 2 runs (30 atoms, 20 k-points): 16 s (bands at 9 k-points) and 17 s (bands at 7 k-points) on 4 vCPUs (AMD EPYC).", "Together these used 16 vCPU-minutes."]}}